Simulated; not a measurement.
{"molecule": "MoH(CO)", "what": "How carbonylhydridomolybdenum ionises, takes up an electron and breaks into ions, in the gas", "formula": "CHMoO", "ligands": {"CO": "carbonyl"}, "about": "Each species is calculated as one molecule in vacuum, in its lowest form found. Molecules are chosen to fill series, and some have never been made.", "series": ["The ions of MH(CO), in the gas", "The ions of Mo(CO)X, in the gas", "The ions of MoH(CO)ₙ, in the gas", "Ions by the loss of H from MH(CO), in the gas", "Ions by the loss of X from Mo(CO)X, in the gas", "Ions by the loss of H from MoH(CO)ₙ, in the gas", "Ions by the loss of CO from MH(CO), in the gas", "Ions by the loss of CO from Mo(CO)X, in the gas", "Ions by the loss of CO from MoH(CO)ₙ, in the gas"], "method": {"program": "PySCF 2.15.1, with density fitting. Our own code converges most of its orbitals, by direct minimisation, moves the atoms, and does some of its sums in a faster order.", "structures": "Relaxed in ωB97X-D3(BJ) and def2-TZVP (def2-SVP on C and H past 12 atoms), with core potentials beyond Kr, and with diffuse s and p functions for an anion. Differences of its forces gave the harmonic vibrations. Hirshfeld's charges and spins rest on spherical, spin-restricted Hartree–Fock atoms in their ground configurations, with fractional fillings.", "search": "A neutral's shapes, conformers and spins were searched with the learned potential OrbMol-v2, and then with DFT. Each ion was relaxed in its likely spins, first in def2-SVP, from the neutral's structure, from forms that the potential proposed and, with up to 8 atoms, from stretched and bent ones. It's the lowest form that any start reached, even if its bonds changed. Other isomers weren't searched for, and may lie lower.", "energies": "Differences of single points on those structures, with all electrons and scalar relativity (X2C), in x2c-TZVPPall with diffuse s, p and d functions (on H, x2c-TZVPall with a diffuse s). Each electronic state is the lowest found in ωB97X-D3(BJ), and the other methods start from it. Open shells are unrestricted, and so is a singlet where that was found to lower it. The main method is ωB97M-V, whose VV10 term is added after convergence, and B2GP-PLYP is a double hybrid. Each species has the spin that is lowest in ωB97M-V, unless all three other functionals put another lower. PBE0, and r²SCAN more so, tend to spread a hole or an extra electron too widely, which makes such ions too stable. An anion counts only if it holds its electron, in ωB97M-V and at its own structure, since the energy of one that doesn't depends on the basis.", "CCSD(T)": "On BHandHLYP's determinant of the same state, in x2c-QZVPPall with diffuse s to f functions (on H, x2c-TZVPPall with diffuse s and p). The empty orbitals are cut to the natural ones with fillings over about 10⁻⁴, and MP2 adds the rest. The valence is correlated, with the outer core of groups 1 to 12 and the filled d shell of groups 13 and 14. It isn't extrapolated to a complete basis.", "shared_terms": "Every method's value includes the same spin–orbit shift, from two-component X2C with Boettger's screening, in a split-valence basis, with 30% exact and 70% non-collinear Slater exchange, whose spin part is scaled where a transition metal's spin would otherwise change. In tests that scaling itself lowered a state by up to 0.14 eV (2% of an ionisation energy), and which states had it isn't recorded. The shift can also miss much of a degenerate level's lowering, which matters most in small radicals of heavy metals. Adiabatic values and thresholds are for 0 K, with the same unscaled zero-point energies. Vertical ones have none. An affinity is positive where the anion lies below the neutral.", "neutrals_whose_search_was_refined_in_PBE0-D3(BJ)_in_dft": ["CO"]}, "checks_against_measurements": ["On 24 measured vertical ionisation energies of transition metals' compounds (d⁰ and d¹⁰ halides and oxides, metallocenes and two carbonyls), ωB97M-V is off by a mean of 0.22 eV (2.3%), which passes the limit of 5% that was set beforehand, as do its trends. It had no case like this one, so this counts as unchecked.", "On 23 measured adiabatic ionisation energies of transition metals' compounds (small oxides, carbonyls, Cp compounds and three monofluorides), ωB97M-V is off by a mean of 0.22 eV (2.9%), which passes the limit of 5% that was set beforehand, as do its trends. It had no case like this one, so this counts as unchecked.", "On 36 measured adiabatic electron affinities of transition metals' compounds (mostly oxides and carbonyls, with only two halides), ωB97M-V is off by a mean of 0.20 eV (9.8%), which passes the limit of 12% that was set beforehand, as do its trends. It had no case like this one, so this counts as unchecked.", "On 14 measured vertical detachment energies (two thirds of them of metal halides' closed-shell anions), ωB97M-V is off by a mean of 0.13 eV (2.7%), but that is too few to judge. It gave no value for 1 more. Its mean signed error is -2.0%, and its largest is 0.22 eV. Its differences between related molecules are 17% off, and 5 of the 5 that are clearly not zero have the right sign. The other methods' mean errors are PBE0-D3(BJ) 11.1% on 14, r²SCAN-D4 15.0% on 14, B2GP-PLYP-D3(BJ) 5.4% on 14, CCSD(T) 1.2% on 14.", "On 16 measured thresholds of dissociative ionisation (of halomethanes, three hydrides and three carbonyls), ωB97M-V is off by a mean of 0.25 eV (2.1%), which passes the limit of 3% that was set beforehand, as do its trends. It had no case like this one, so this counts as unchecked.", "Vertical affinities and the other thresholds have no check of their own."], "check_of_the_search": "120 of these molecules, of up to 25 atoms, were drawn at random and calculated again from other starts, with twice the search. Of 63 main-group ones, 59 kept their ionisation energies and adiabatic affinity within 0.05 eV (about 0.5% of an ionisation energy), and in 1 a value changed by over 0.2 eV or only one search found the ion. Of 57 with a transition metal, 54 kept their ionisation energies and adiabatic affinity within 0.05 eV (about 0.5% of an ionisation energy), and in none a value changed by over 0.2 eV or only one search found the ion.", "check_in_a_second_code": "Psi4 1.11 repeated ωB97M-V's single points for 56 small molecules drawn at random, from its own first guess and with no search for the electronic state. Of 99 adiabatic ionisation energies and affinities, 88 agree within 0.02 eV (about 0.2% of an ionisation energy, or 1% of an affinity), and 9 differ by over 0.1 eV. In 8 of those Psi4's total energies are the higher, as they would be if it stopped in a higher state. The median difference is 0.3 meV. ", "doubts": ["Some of these results are doubtful; see the notes after them."], "ionisation": {"vertical_ionisation_energy": {"eV": {"ωB97M-V": 7.83, "PBE0-D3(BJ)": 8.04, "r²SCAN-D4": 8.21, "B2GP-PLYP-D3(BJ)": 7.91, "CCSD(T)": 8.0}, "agreement": "They agree on its sign, and span 0.38 eV (5% of ωB97M-V's).", "of_which_eV": {"spin–orbit": 0.0}}, "adiabatic_ionisation_energy": {"eV": {"ωB97M-V": 6.98, "PBE0-D3(BJ)": 7.11, "r²SCAN-D4": 7.2, "B2GP-PLYP-D3(BJ)": 7.01, "CCSD(T)": 7.06}, "agreement": "They agree on its sign, and span 0.22 eV (3% of ωB97M-V's).", "of_which_eV": {"zero-point": 0.03, "spin–orbit": 0.0}}, "the_ion's_relaxation_from_the_neutral's_structure_in_ωB97M-V_eV": -0.88, "the_orbital_that_is_emptied_in_ωB97M-V": {"percent_on": {"Mo 5s": 50, "Mo 4d": 36, "H 1s": 11}, "rms_radius_Å": 1.7, "without_that_electron_it_is_a": "quintet"}}, "attachment": {"vertical_electron_affinity": {"eV": {"ωB97M-V": 0.67, "PBE0-D3(BJ)": 0.8, "r²SCAN-D4": 0.83, "B2GP-PLYP-D3(BJ)": 0.59, "CCSD(T)": 0.74}, "agreement": "They agree on its sign, and span 0.24 eV (36% of ωB97M-V's).", "of_which_eV": {"spin–orbit": 0.0}}, "adiabatic_electron_affinity": {"eV": {"ωB97M-V": 0.92, "PBE0-D3(BJ)": 1.08, "r²SCAN-D4": 1.14, "B2GP-PLYP-D3(BJ)": 0.89, "CCSD(T)": 1.07}, "agreement": "They agree on its sign, and span 0.25 eV (27% of ωB97M-V's).", "of_which_eV": {"zero-point": 0.02, "spin–orbit": 0.0}}, "anion's_vertical_detachment_energy": {"eV": {"ωB97M-V": 1.26, "PBE0-D3(BJ)": 1.4, "r²SCAN-D4": 1.42, "B2GP-PLYP-D3(BJ)": 1.21, "CCSD(T)": 1.38}, "agreement": "They agree on its sign, and span 0.21 eV (17% of ωB97M-V's).", "of_which_eV": {"spin–orbit": 0.0}}, "the_ion's_relaxation_from_the_neutral's_structure_in_ωB97M-V_eV": -0.22, "the_extra_electron's_orbital_in_the_relaxed_anion_in_ωB97M-V": {"percent_on": {"Mo 4d": 44, "C 2p": 33, "O 2p": 20}, "rms_radius_Å": 1.7, "without_that_electron_it_is_a": "sextet"}}, "breaking": {"a_threshold_is": "The least energy that an electron has to bring, for two parts at rest in their lowest forms. An ion can appear later than that, since no barrier or rate of breaking is calculated, and attachment happens only at the molecule's resonances, which aren't calculated either. A negative threshold means that the step gives out energy. To break a bond into neutrals or an ion pair, an electron usually has to excite the molecule first, which can take several eV more than the energy given. Only the breaks that are listed were calculated, and another, such as one within a ligand or the loss of H2 or HX, may need less.", "breaks": [{"parts": [{"species": "Mo(CO)", "name": "carbonylmolybdenum", "spins": {"Mo(CO)": "quintet", "Mo(CO)⁺": "sextet", "Mo(CO)⁻": "quartet"}, "in_ωB97M-V_eV": {"adiabatic ionisation energy": 6.13, "adiabatic electron affinity": 0.87}}, {"species": "H", "name": "hydrogen atom", "spins": {"H": "doublet", "H⁺": "singlet", "H⁻": "singlet"}, "in_ωB97M-V_eV": {"adiabatic ionisation energy": 13.45, "adiabatic electron affinity": 0.76}}], "thresholds": [{"bond dissociation energy at 0 K": "MoH(CO) → Mo(CO) + H", "eV": {"ωB97M-V": 2.93, "PBE0-D3(BJ)": 2.67, "r²SCAN-D4": 2.7, "B2GP-PLYP-D3(BJ)": 2.81, "CCSD(T)": 2.86}, "agreement": "They agree on its sign, and span 0.26 eV (9% of ωB97M-V's).", "of_which_eV": {"zero-point": -0.12, "spin–orbit": 0.0}}, {"dissociative ionisation": "e⁻ + MoH(CO) → Mo(CO)⁺ + H + 2 e⁻", "eV": {"ωB97M-V": 9.06, "PBE0-D3(BJ)": 9.14, "r²SCAN-D4": 9.34, "B2GP-PLYP-D3(BJ)": 9.03, "CCSD(T)": 9.14}, "agreement": "They agree on its sign, and span 0.31 eV (3% of ωB97M-V's).", "of_which_eV": {"zero-point": -0.13, "spin–orbit": 0.0}, "dissociation_energy_of_MoH(CO)⁺_into_these_in_ωB97M-V_eV": 2.07}, {"dissociative ionisation": "e⁻ + MoH(CO) → Mo(CO) + H⁺ + 2 e⁻", "eV": {"ωB97M-V": 16.38, "PBE0-D3(BJ)": 16.31, "r²SCAN-D4": 16.3, "B2GP-PLYP-D3(BJ)": 16.39, "CCSD(T)": 16.46}, "agreement": "They agree on its sign, and span 0.16 eV (1% of ωB97M-V's).", "of_which_eV": {"zero-point": -0.12, "spin–orbit": 0.0}, "dissociation_energy_of_MoH(CO)⁺_into_these_in_ωB97M-V_eV": 9.4}, {"dissociative attachment": "e⁻ + MoH(CO) → Mo(CO)⁻ + H", "eV": {"ωB97M-V": 2.06, "PBE0-D3(BJ)": 1.93, "r²SCAN-D4": 1.94, "B2GP-PLYP-D3(BJ)": 2.03, "CCSD(T)": 1.83}, "agreement": "They agree on its sign, and span 0.23 eV (11% of ωB97M-V's).", "of_which_eV": {"zero-point": -0.13, "spin–orbit": -0.01}, "dissociation_energy_of_MoH(CO)⁻_into_these_in_ωB97M-V_eV": 2.97}, {"dissociative attachment": "e⁻ + MoH(CO) → Mo(CO) + H⁻", "eV": {"ωB97M-V": 2.17, "PBE0-D3(BJ)": 2.09, "r²SCAN-D4": 2.02, "B2GP-PLYP-D3(BJ)": 2.3, "CCSD(T)": 2.13}, "agreement": "They agree on its sign, and span 0.28 eV (13% of ωB97M-V's).", "of_which_eV": {"zero-point": -0.12, "spin–orbit": 0.0}, "dissociation_energy_of_MoH(CO)⁻_into_these_in_ωB97M-V_eV": 3.08}, {"ion pair": "e⁻ + MoH(CO) → Mo(CO)⁺ + H⁻ + e⁻", "eV": {"ωB97M-V": 8.29, "PBE0-D3(BJ)": 8.55, "r²SCAN-D4": 8.66, "B2GP-PLYP-D3(BJ)": 8.52, "CCSD(T)": 8.42}, "agreement": "They agree on its sign, and span 0.37 eV (4% of ωB97M-V's).", "of_which_eV": {"zero-point": -0.13, "spin–orbit": 0.0}}]}, {"parts": [{"species": "MoH", "name": "molybdenum monohydride", "spins": {"MoH": "sextet", "MoH⁺": "quintet", "MoH⁻": "quintet"}, "in_ωB97M-V_eV": {"adiabatic ionisation energy": 7.48, "adiabatic electron affinity": 0.53}}, {"species": "CO", "name": "carbon monoxide", "spins": {"CO": "singlet", "CO⁺": "doublet"}, "in_ωB97M-V_eV": {"adiabatic ionisation energy": 14.21}, "notes": ["No form of CO⁻ was found that holds its electron and lies less than 1 eV above CO, in ωB97X-D3(BJ) and without zero-point energy."]}], "thresholds": [{"bond dissociation energy at 0 K": "MoH(CO) → MoH + CO", "eV": {"ωB97M-V": 0.84, "PBE0-D3(BJ)": 0.99, "r²SCAN-D4": 1.04, "B2GP-PLYP-D3(BJ)": 0.93, "CCSD(T)": 0.84}, "agreement": "They agree on its sign, and span 0.20 eV (24% of ωB97M-V's).", "of_which_eV": {"zero-point": -0.07, "spin–orbit": 0.0}}, {"dissociative ionisation": "e⁻ + MoH(CO) → MoH⁺ + CO + 2 e⁻", "eV": {"ωB97M-V": 8.33, "PBE0-D3(BJ)": 8.7, "r²SCAN-D4": 8.95, "B2GP-PLYP-D3(BJ)": 8.49, "CCSD(T)": 8.49}, "agreement": "They agree on its sign, and span 0.62 eV (7% of ωB97M-V's).", "of_which_eV": {"zero-point": -0.06, "spin–orbit": 0.0}, "dissociation_energy_of_MoH(CO)⁺_into_these_in_ωB97M-V_eV": 1.34}, {"dissociative ionisation": "e⁻ + MoH(CO) → MoH + CO⁺ + 2 e⁻", "eV": {"ωB97M-V": 15.06, "PBE0-D3(BJ)": 14.96, "r²SCAN-D4": 14.87, "B2GP-PLYP-D3(BJ)": 14.95, "CCSD(T)": 14.84}, "agreement": "They agree on its sign, and span 0.22 eV (1% of ωB97M-V's).", "of_which_eV": {"zero-point": -0.06, "spin–orbit": 0.0}, "dissociation_energy_of_MoH(CO)⁺_into_these_in_ωB97M-V_eV": 8.07}, {"dissociative attachment": "e⁻ + MoH(CO) → MoH⁻ + CO", "eV": {"ωB97M-V": 0.31, "PBE0-D3(BJ)": 0.63, "r²SCAN-D4": 0.68, "B2GP-PLYP-D3(BJ)": 0.52, "CCSD(T)": 0.27}, "agreement": "They agree on its sign, and span 0.41 eV (132% of ωB97M-V's).", "of_which_eV": {"zero-point": -0.08, "spin–orbit": 0.0}, "dissociation_energy_of_MoH(CO)⁻_into_these_in_ωB97M-V_eV": 1.23}, {"ion pair": "e⁻ + MoH(CO) → MoH⁻ + CO⁺ + e⁻", "eV": {"ωB97M-V": 14.52, "PBE0-D3(BJ)": 14.61, "r²SCAN-D4": 14.51, "B2GP-PLYP-D3(BJ)": 14.54, "CCSD(T)": 14.27}, "agreement": "They agree on its sign, and span 0.34 eV (2% of ωB97M-V's).", "of_which_eV": {"zero-point": -0.08, "spin–orbit": 0.0}}]}], "notes": ["In ωB97M-V the lowest dissociative ionisation here is e⁻ + MoH(CO) → MoH⁺ + CO + 2 e⁻, at 8.33 eV. It's the lowest in the other methods too.", "In ωB97M-V the lowest dissociative attachment here is e⁻ + MoH(CO) → MoH⁻ + CO, at 0.31 eV. It's the lowest in the other methods too."]}, "structures": [{"species": "MoH(CO)", "spin": "sextet", "⟨S²⟩_in_ωB97M-V": 8.76, "spins_relaxed": ["doublet", "quartet", "sextet"], "electronic_energies_of_other_low_spins_over_this_one_eV": {"quartet": {"ωB97M-V": 0.2, "PBE0-D3(BJ)": 0.12, "r²SCAN-D4": 0.1, "B2GP-PLYP-D3(BJ)": 0.16}, "doublet": {"ωB97M-V": 0.68, "PBE0-D3(BJ)": 0.62, "r²SCAN-D4": 0.5, "B2GP-PLYP-D3(BJ)": 0.5, "note": "This is a mixture of spins (⟨S²⟩ is 1.35 in ωB97M-V), so the pure doublet's gap may differ much."}}, "starts_relaxed": {"by the learned potential": 74, "by DFT": 16}, "in_ωB97X-D3(BJ)": {"parts": [{"part": "Mo", "count": 1, "Hirshfeld_charge_e": 0.26, "Hirshfeld_spin": 4.55}, {"part": "H", "count": 1, "distances_Å": {"Mo–H": 1.808}, "Hirshfeld_charge_e": -0.24, "Hirshfeld_spin": 0.02}, {"part": "CO", "count": 1, "distances_Å": {"Mo–C": 2.163}, "Hirshfeld_charge_e": -0.02, "Hirshfeld_spin": 0.43}], "angles_degrees": {"C–Mo–H": [180]}, "zero_point_energy_eV": 0.318, "harmonic_wavenumbers_cm⁻¹": "130 137 332 358 358 1662 2153", "atoms_Å": "Mo 0.000 0.000 0.000; H -0.448 1.221 -1.256; C 0.540 -1.462 1.500; O 0.825 -2.227 2.286"}}, {"species": "MoH(CO)⁺", "spin": "quintet", "⟨S²⟩_in_ωB97M-V": 6.02, "spins_relaxed": ["singlet", "triplet", "quintet", "septet"], "starts_relaxed": {"by the learned potential": 46, "by DFT": 13}, "in_ωB97X-D3(BJ)": {"parts": [{"part": "Mo", "count": 1, "Hirshfeld_charge_e": 0.86, "Hirshfeld_spin": 3.77}, {"part": "H", "count": 1, "distances_Å": {"Mo–H": 1.666}, "Hirshfeld_charge_e": -0.07, "Hirshfeld_spin": 0.01}, {"part": "CO", "count": 1, "distances_Å": {"Mo–C": 2.127}, "Hirshfeld_charge_e": 0.21, "Hirshfeld_spin": 0.22}], "angles_degrees": {"C–Mo–H": [78]}, "zero_point_energy_eV": 0.349, "harmonic_wavenumbers_cm⁻¹": "257 295 324 479 1986 2296", "atoms_Å": "Mo 0.000 0.000 0.000; H 0.409 1.579 0.337; C 0.951 -0.177 1.895; O 1.463 -0.186 2.888"}}, {"species": "MoH(CO)⁻", "spin": "quintet", "⟨S²⟩_in_ωB97M-V": 6.19, "spins_relaxed": ["singlet", "triplet", "quintet", "septet"], "electronic_energies_of_other_low_spins_over_this_one_eV": {"triplet": {"ωB97M-V": 0.28, "PBE0-D3(BJ)": 0.21, "r²SCAN-D4": 0.11, "B2GP-PLYP-D3(BJ)": 0.04}, "singlet": {"ωB97M-V": 0.53, "PBE0-D3(BJ)": 0.51, "r²SCAN-D4": 0.32, "B2GP-PLYP-D3(BJ)": -0.09, "note": "This is a mixture of spins (⟨S²⟩ is 0.87 in ωB97M-V), so the pure singlet's gap may differ much."}}, "starts_relaxed": {"by the learned potential": 55, "by DFT": 20}, "in_ωB97X-D3(BJ)": {"parts": [{"part": "Mo", "count": 1, "Hirshfeld_charge_e": -0.14, "Hirshfeld_spin": 3.96}, {"part": "H", "count": 1, "distances_Å": {"Mo–H": 1.921}, "Hirshfeld_charge_e": -0.33, "Hirshfeld_spin": 0.03}, {"part": "CO", "count": 1, "distances_Å": {"Mo–C": 1.988}, "Hirshfeld_charge_e": -0.53, "Hirshfeld_spin": 0.01}], "angles_degrees": {"C–Mo–H": [179]}, "zero_point_energy_eV": 0.294, "harmonic_wavenumbers_cm⁻¹": "128 175 395 418 448 1333 1839", "atoms_Å": "Mo 0.000 0.000 0.000; H -0.474 1.317 -1.315; C 0.512 -1.363 1.354; O 0.823 -2.175 2.161"}}], "notes_on_the_results": {"doubts": ["The methods disagree on the spin of MoH(CO)⁻: the singlet is lower in B2GP-PLYP-D3(BJ), by up to 0.09 eV. The relaxed MoH(CO)⁻ is taken as the quintet in every method.", "In the reference determinant of B2GP-PLYP-D3(BJ), MoH(CO)⁻ is a mixture of spins (⟨S²⟩ is 6.49, against 6.00 for a pure quintet), which makes B2GP-PLYP-D3(BJ) less sure.", "The methods disagree on the spin of Mo(CO)⁻: the doublet is lower in B2GP-PLYP-D3(BJ), by up to 0.11 eV. The relaxed Mo(CO)⁻ is taken as the quartet in every method.", "In ωB97M-V, Mo(CO)⁻ is a mixture of spins (⟨S²⟩ is 4.20, against 3.75 for a pure quartet), and no energy is corrected for that.", "The methods disagree on the spin of MoH⁻: the septet is lower in PBE0-D3(BJ) and r²SCAN-D4, by up to 0.05 eV. The relaxed MoH⁻ is taken as the quintet in every method.", "In the reference determinant of CCSD(T), MoH⁻ is a mixture of spins (⟨S²⟩ is 6.57, against 6.00 for a pure quintet), which makes CCSD(T) and B2GP-PLYP-D3(BJ) less sure.", "In the reference determinant of CCSD(T), MoH(CO)⁻ at the neutral's structure is a mixture of spins (⟨S²⟩ is 6.50, against 6.00 for a pure quintet), which makes CCSD(T) and B2GP-PLYP-D3(BJ) less sure."]}, "run_times": ["search over shapes, conformers and spins, with the learned potential OrbMol-v2, 3 runs (2 to 4 atoms): 13 to 19 s each on 4 vCPUs (AMD EPYC, Intel Xeon).", "ωB97X-D3(BJ) relaxations of a neutral species, with its vibrations, and its single points in four functionals and with spin–orbit coupling, and its ions at that structure, its Hartree–Fock orbitals and its dipole in small fields, in PySCF, 5 runs (1 to 4 atoms): 6 to 643 s each on 4 vCPUs (AMD EPYC).", "CCSD(T) in a quadruple-zeta basis, in PySCF, 6 runs (3 to 4 atoms): 101 to 327 s each on 8 vCPUs (AMD EPYC, Intel Xeon).", "search over the ions' shapes, conformers and spins, with the learned potential OrbMol-v2, 2 runs (3 to 4 atoms): 23 to 50 s each on 4 vCPUs (AMD EPYC).", "ωB97X-D3(BJ) relaxations of a cation, with its vibrations, and its single points in four functionals and with spin–orbit coupling, in PySCF, 5 runs (1 to 4 atoms): 4 to 271 s each on 4 vCPUs (AMD EPYC, Intel Xeon).", "ωB97X-D3(BJ) relaxations of an anion, with its vibrations, and its single points in four functionals and with spin–orbit coupling, in PySCF, 4 runs (1 to 4 atoms): 4 to 800 s each on 4 vCPUs (AMD EPYC).", "CCSD(T) in a quadruple-zeta basis, in PySCF, 8 runs (1 to 2 atoms): 4 to 56 s each on 4 vCPUs (AMD EPYC).", "ωB97X-D3(BJ) relaxations of an anion, in PySCF (2 atoms): 14 s on 4 vCPUs (AMD EPYC)."]}